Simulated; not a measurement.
{"material": "MgB₂ on GaN(000-1)", "family": "contacts to nitride semiconductors", "design": {"semiconductor": "GaN", "face": "(000-1)", "contact": "MgB2"}, "name": "MgB₂ on GaN(000-1)", "semiconductor": "GaN", "semiconductor_face": "(000-1)", "contact": "MgB2", "contact_structure": "relaxed from COD 1000026", "contact_space_group": "P6/mmm", "spin": "none, so any magnetic order is left out", "terminating_element": null, "segregated_element": null, "method": "Periodic cells of alternating semiconductor and contact, each with two interfaces and its own orientation of the contact, which takes the strain. The learned potential PET-MAD chose each cell's endings and arrangement. Our DFT code then relaxed all but the semiconductor's middle in r²SCAN (PAW, 480 eV). A barrier joins r²SCAN's Fermi level to the bulk's HSE06 band edges through the electrostatic potential in that middle, with spin–orbit coupling in the valence edge. It is the named face's, and the interface energy is the mean of that face's and the opposite one's. The interface energy is against the bulk semiconductor and the strained contact, whose strain energy is the learned potential's, at the chemical potentials given, which are in the middle of any range that is left free, and against the pure element for any added atoms. That with no reservoir has each cell at the potentials that favour it least, of those that the two crystals allow. A relaxation has settled once its forces are under 0.12 eV/Å and the next step promises under 0.03 eV, or once they are under 0.35 eV/Å and two steps have gained under 0.03 eV.", "check_against_measurements": {"summary": "This method failed its comparison with measurements on such contacts. Against published electron barriers of 13 contacts on GaN and AlN, it was 1.16 eV off (root mean square), though studies of n-type and p-type layers differ by more than that among themselves. Within one study, the difference between two contacts was 1.00 eV off, which is worse than the 0.42 eV of predicting none. AlGaN₂, BN, most compounds and interface energies are unchecked. That comparison came before the search was made to favour stoichiometric faces, and a rerun of most of its cases was still worse than predicting none. The calculated gaps of GaN and AlN are 3.15 and 5.61 eV, against a measured 3.43 (Liu et al., MRS Proceedings) and 6.02 (Physical Review B 82, 075208, 2010). So these values are this method's, and aren't known to be a real contact's.", "properties": {}}, "notes": ["on this polar face the barrier is rough, as the potential's slope in the semiconductor's middle is followed in a straight line to the face", "every interface is clean and at 0 K; the search lets the outer 3 to 4 Å of each crystal mix, which for a reactive metal can take up most or all of the contact, as that may be only 11 Å thick", "the search is short and can miss the lowest arrangement, and the barriers have no image lowering or band bending", "the k-mesh is shifted to leave out the zone's centre, so states at a band's very edge aren't sampled; a negative barrier means that the Fermi level lies in the band, and its size is rough", "VASP supplied the band edges' small steps from the k-mesh to the true extrema, and the spin–orbit shift", "in choosing the cells, any more or less N than a stoichiometric face has was priced at whichever end of the semiconductor's range of chemical potentials favours it least", "the search could add or remove outer atoms, so the element that meets the contact needn't be the one that usually ends this face"], "caution": "Some of these results are doubtful; see the notes after them.", "electron_barrier_eV": 2.02, "hole_barrier_eV": 1.14, "hse06_band_gap_eV": 3.15, "interface_energy_J_per_m2": 0.93, "interface_energy_with_no_reservoir_J_per_m2": 1.44, "values_are": "means over the cells", "cells_without_a_result": 0, "barrier_standard_error_eV": 0.23, "barrier_standard_error_is": "from these cells' scatter", "chemical_potentials_against_the_elements_eV": {"Ga": -0.65, "N": -0.65, "Mg": -0.27, "B": -0.14}, "cells": [{"contact_face": "(0001)", "contact_strains_percent": [3.9, 3.9], "area_angstrom2": 26.4, "formula": "B24Ga26Mg16N27", "electron_barrier_eV": 2.25, "hole_barrier_eV": 0.9, "interface_energy_J_per_m2": 0.76, "rough_electron_barrier_at_the_opposite_face_eV": 0.98, "depth_of_the_deepest_atom_whose_bonding_differs_from_the_bulks_angstrom": 5.5, "k_mesh": [6, 6, 1], "largest_force_eV_per_angstrom": 0.103, "relaxation_settled": true, "thickest_mixed_layer_angstrom": 0.7, "contact_atoms": 40, "contact_atoms_over_3.6_angstrom_from_the_semiconductors": 33, "structure_from_the_learned_potential": {"lattice_angstrom": [[4.783, 2.761, 0.0], [-4.783, 2.761, 0.0], [4.741, 0.877, 39.771]], "species": ["B", "B", "B", "B", "B", "B", "Mg", "Mg", "Mg", "N", "N", "N", "Ga", "Ga", "Mg", "N", "N", "N", "Ga", "Ga", "Ga", "Ga", "Ga", "Ga", "N", "N", "N", "Ga", "Ga", "Ga", "N", "N", "N", "Ga", "Ga", "Ga", "N", "N", "N", "Ga", "Ga", "Ga", "N", "N", "N", "Ga", "Ga", "Ga", "N", "N", "N", "Ga", "Ga", "Ga", "N", "N", "N", "Ga", "Ga", "Ga", "N", "N", "N", "Mg", "Mg", "Mg", "B", "B", "B", "B", "B", "B", "Mg", "Mg", "Mg", "B", "B", "B", "B", "B", "B", "Mg", "Mg", "Mg", "B", "B", "B", "B", "B", "B", "Mg", "Mg", "Mg"], "cartesian_positions_angstrom": [[-1.547, 0.975, -15.169], [-3.125, 3.708, -15.17], [0.028, 3.706, -15.16], [0.028, 1.888, -15.167], [-1.548, 4.619, -15.168], [-3.126, 1.887, -15.165], [1.648, 2.795, -13.647], [-4.733, 2.8, -13.647], [-1.553, 2.792, -13.412], [0.001, 0.08, -11.697], [1.666, 2.717, -11.698], [-1.474, 2.829, -11.352], [3.259, 1.982, -11.009], [0.158, 1.827, -11.012], [-3.23, 1.813, -10.954], [0.124, 1.858, -8.99], [3.264, 1.941, -8.99], [-3.139, 1.871, -8.845], [-1.524, 2.802, -9.026], [1.671, 2.795, -8.205], [0.065, 0.051, -8.206], [-1.596, 2.76, -5.168], [-0.003, 0.011, -5.714], [1.602, 2.753, -5.716], [-3.199, 3.684, -4.882], [3.185, 3.669, -4.88], [0.011, 3.688, -4.898], [-3.188, 3.682, -2.917], [3.188, 3.682, -2.917], [0.0, 3.682, -2.917], [-1.594, 2.761, -2.277], [0.0, 0.0, -2.277], [1.594, 2.761, -2.277], [-1.594, 2.761, -0.32], [0.0, 0.0, -0.32], [1.594, 2.761, -0.32], [-3.188, 3.682, 0.32], [3.188, 3.682, 0.32], [0.0, 3.682, 0.32], [-3.188, 3.682, 2.277], [3.188, 3.682, 2.277], [0.0, 3.682, 2.277], [-1.594, 2.761, 2.917], [0.0, 0.0, 2.917], [1.594, 2.761, 2.917], [-1.594, 2.764, 4.874], [0.001, 0.003, 4.874], [1.595, 2.764, 4.874], [-3.188, 3.684, 5.504], [3.189, 3.684, 5.504], [-0.0, 3.684, 5.504], [0.0, 3.686, 7.465], [-1.594, 0.924, 7.465], [-3.188, 3.686, 7.465], [-1.595, 2.765, 8.091], [-0.0, 0.004, 8.091], [1.594, 2.765, 8.091], [-1.593, 2.768, 10.053], [0.001, 0.007, 10.053], [1.595, 2.768, 10.053], [-1.594, 0.926, 10.687], [1.595, 0.927, 10.687], [0.0, 3.689, 10.687], [-0.001, 3.686, 12.694], [-3.19, 3.686, 12.694], [3.187, 3.686, 12.694], [-3.189, 1.846, 14.261], [-0.0, 1.846, 14.261], [-1.594, 4.608, 14.261], [-0.002, 0.007, 14.264], [-1.597, 2.768, 14.264], [1.592, 2.768, 14.264], [-3.19, 3.688, 16.007], [-1.595, 0.927, 16.007], [-0.001, 3.688, 16.007], [-4.782, 2.766, 17.704], [1.594, 2.766, 17.704], [-1.594, 2.766, 17.704], [-3.187, 1.845, 17.704], [-1.593, 4.606, 17.704], [0.002, 1.845, 17.704], [-3.188, 3.685, 19.443], [-1.594, 0.923, 19.442], [0.001, 3.684, 19.443], [-4.78, 2.761, 21.172], [1.596, 2.761, 21.173], [-1.592, 2.762, 21.172], [-3.185, 1.84, 21.172], [-1.591, 4.601, 21.172], [0.004, 1.84, 21.173], [-3.186, 3.679, 22.879], [-1.591, 0.918, 22.874], [0.002, 3.679, 22.879]]}, "structure_relaxed_in_r2scan": {"lattice_angstrom": [[4.783, 2.761, 0.0], [-4.783, 2.761, 0.0], [4.731, 0.881, 39.829]], "species": ["B", "B", "B", "B", "B", "B", "Mg", "Mg", "Mg", "N", "N", "N", "Ga", "Ga", "Mg", "N", "N", "N", "Ga", "Ga", "Ga", "Ga", "Ga", "Ga", "N", "N", "N", "Ga", "Ga", "Ga", "N", "N", "N", "Ga", "Ga", "Ga", "N", "N", "N", "Ga", "Ga", "Ga", "N", "N", "N", "Ga", "Ga", "Ga", "N", "N", "N", "Ga", "Ga", "Ga", "N", "N", "N", "Ga", "Ga", "Ga", "N", "N", "N", "Mg", "Mg", "Mg", "B", "B", "B", "B", "B", "B", "Mg", "Mg", "Mg", "B", "B", "B", "B", "B", "B", "Mg", "Mg", "Mg", "B", "B", "B", "B", "B", "B", "Mg", "Mg", "Mg"], "cartesian_positions_angstrom": [[-1.541, 0.977, -15.148], [-3.118, 3.712, -15.146], [0.038, 3.712, -15.144], [0.039, 1.891, -15.146], [-1.54, 4.625, -15.146], [-3.117, 1.891, -15.139], [1.651, 2.8, -13.611], [-4.728, 2.806, -13.611], [-1.543, 2.799, -13.399], [-0.003, 0.077, -11.666], [1.658, 2.723, -11.666], [-1.486, 2.826, -11.366], [3.25, 1.968, -10.98], [0.139, 1.833, -10.98], [-3.227, 1.821, -10.919], [0.119, 1.859, -8.963], [3.262, 1.938, -8.963], [-3.143, 1.869, -8.806], [-1.526, 2.803, -8.953], [1.669, 2.79, -8.19], [0.06, 0.053, -8.191], [-1.596, 2.76, -5.174], [-0.007, 0.012, -5.698], [1.601, 2.75, -5.698], [-3.203, 3.686, -4.883], [3.185, 3.667, -4.882], [0.015, 3.69, -4.904], [-3.188, 3.682, -2.917], [3.188, 3.682, -2.917], [0.0, 3.682, -2.917], [-1.594, 2.761, -2.277], [0.0, 0.0, -2.277], [1.594, 2.761, -2.277], [-1.594, 2.761, -0.32], [0.0, 0.0, -0.32], [1.594, 2.761, -0.32], [-3.188, 3.682, 0.32], [3.188, 3.682, 0.32], [0.0, 3.682, 0.32], [-3.188, 3.682, 2.277], [3.188, 3.682, 2.277], [0.0, 3.682, 2.277], [-1.594, 2.761, 2.917], [0.0, 0.0, 2.917], [1.594, 2.761, 2.917], [-1.594, 2.763, 4.874], [0.0, 0.002, 4.874], [1.594, 2.763, 4.874], [-3.188, 3.683, 5.501], [3.188, 3.683, 5.501], [0.0, 3.683, 5.501], [0.0, 3.684, 7.459], [-1.594, 0.923, 7.46], [-3.188, 3.684, 7.46], [-1.594, 2.764, 8.086], [0.0, 0.003, 8.086], [1.594, 2.764, 8.086], [-1.594, 2.765, 10.044], [0.0, 0.004, 10.043], [1.594, 2.765, 10.043], [-1.594, 0.924, 10.683], [1.594, 0.924, 10.685], [0.0, 3.686, 10.685], [0.0, 3.685, 12.682], [-3.189, 3.685, 12.682], [3.188, 3.685, 12.679], [-3.187, 1.841, 14.243], [-0.003, 1.841, 14.243], [-1.595, 4.606, 14.243], [-0.002, 0.006, 14.24], [-1.594, 2.764, 14.24], [1.597, 2.767, 14.24], [-3.189, 3.685, 16.008], [-1.594, 0.924, 16.008], [0.002, 3.685, 16.008], [-4.782, 2.742, 17.718], [1.594, 2.742, 17.718], [-1.594, 2.743, 17.719], [-3.188, 1.867, 17.717], [-1.593, 4.627, 17.718], [0.002, 1.867, 17.717], [-3.188, 3.683, 19.455], [-1.593, 0.922, 19.456], [0.003, 3.684, 19.455], [-4.778, 2.741, 21.193], [1.593, 2.741, 21.193], [-1.593, 2.747, 21.193], [-3.189, 1.863, 21.194], [-1.592, 4.618, 21.194], [0.005, 1.863, 21.195], [-3.186, 3.682, 22.916], [-1.592, 0.92, 22.914], [0.003, 3.682, 22.916]]}}, {"contact_face": "(0001)", "contact_strains_percent": [3.9, 3.9], "area_angstrom2": 61.6, "formula": "B56Ga61Mg37N63", "electron_barrier_eV": 1.78, "hole_barrier_eV": 1.37, "interface_energy_J_per_m2": 1.11, "rough_electron_barrier_at_the_opposite_face_eV": 0.76, "depth_of_the_deepest_atom_whose_bonding_differs_from_the_bulks_angstrom": 5.2, "k_mesh": [4, 4, 1], "largest_force_eV_per_angstrom": 0.172, "relaxation_settled": true, "thickest_mixed_layer_angstrom": 3.0, "contact_atoms": 93, "contact_atoms_over_3.6_angstrom_from_the_semiconductors": 59, "structure_from_the_learned_potential": {"lattice_angstrom": [[6.377, 5.523, 0.0], [-7.971, 2.761, 0.0], [6.698, 1.202, 39.627]], "species": ["B", "B", "B", "B", "B", "B", "B", "B", "B", "B", "B", "B", "B", "B", "Ga", "Mg", "Mg", "Mg", "Mg", "Mg", "Mg", "N", "N", "N", "N", "N", "Mg", "Ga", "Ga", "Ga", "Ga", "Ga", "N", "Mg", "N", "N", "Ga", "N", "Ga", "N", "N", "N", "N", "Ga", "Ga", "Ga", "N", "Ga", "Ga", "Ga", "Ga", "Ga", "Ga", "Ga", "Ga", "Ga", "N", "N", "N", "N", "N", "N", "N", "Ga", "Ga", "Ga", "Ga", "Ga", "Ga", "Ga", "N", "N", "N", "N", "N", "N", "N", "Ga", "Ga", "Ga", "Ga", "Ga", "Ga", "Ga", "N", "N", "N", "N", "N", "N", "N", "Ga", "Ga", "Ga", "Ga", "Ga", "Ga", "Ga", "N", "N", "N", "N", "N", "N", "N", "Ga", "Ga", "Ga", "Ga", "Ga", "Ga", "Ga", "N", "N", "N", "N", "N", "N", "N", "Ga", "Ga", "Ga", "Ga", "Ga", "Ga", "Ga", "N", "N", "N", "N", "N", "N", "N", "Mg", "Ga", "Ga", "Ga", "Ga", "Ga", "Ga", "N", "N", "N", "N", "N", "N", "N", "Mg", "Mg", "Mg", "Mg", "Mg", "Mg", "Mg", "B", "B", "B", "B", "B", "B", "B", "B", "B", "B", "B", "B", "B", "B", "Mg", "Mg", "Mg", "Mg", "Mg", "Mg", "Mg", "B", "B", "B", "B", "B", "B", "B", "B", "B", "B", "B", "B", "B", "B", "Mg", "Mg", "Mg", "Mg", "Mg", "Mg", "Mg", "B", "B", "B", "B", "B", "B", "B", "B", "B", "B", "B", "B", "B", "B", "Mg", "Mg", "Mg", "Mg", "Mg", "Mg", "Mg"], "cartesian_positions_angstrom": [[-3.305, 4.981, -15.111], [-5.135, 5.251, -15.084], [3.31, 5.598, -15.084], [-2.851, 8.086, -15.065], [-2.178, 6.404, -15.023], [2.144, 4.171, -15.09], [-6.264, 3.799, -15.08], [-0.123, 1.28, -15.043], [-0.829, 2.982, -15.091], [-5.584, 2.105, -15.038], [-2.622, 3.243, -15.113], [-3.753, 1.823, -15.061], [0.316, 4.446, -15.07], [-0.378, 6.141, -14.952], [-4.026, 6.673, -13.594], [-4.383, 3.591, -13.518], [-1.945, 1.45, -13.468], [1.494, 5.914, -13.578], [-1.537, 4.493, -13.41], [0.918, 2.762, -13.494], [-0.921, 8.012, -13.394], [-6.475, 3.476, -11.614], [-0.088, 3.654, -11.747], [-3.215, 3.569, -11.78], [1.612, 6.276, -11.528], [-1.567, 0.819, -11.413], [-3.309, 5.528, -11.056], [-4.799, 2.643, -10.98], [-1.653, 2.734, -10.954], [-0.001, -0.008, -10.546], [0.002, 5.422, -11.062], [3.232, 5.266, -11.19], [-1.509, 6.295, -10.364], [1.497, 2.636, -10.759], [3.094, 3.704, -10.134], [-4.76, 2.813, -9.074], [-1.578, 6.401, -8.363], [-1.588, 2.906, -9.061], [3.147, 3.806, -8.238], [-0.005, 0.124, -8.45], [-0.007, 5.545, -7.553], [3.216, 5.673, -7.531], [1.589, 2.742, -7.57], [-3.2, 3.7, -8.329], [-1.551, 1.252, -7.894], [1.586, 6.764, -7.791], [-3.202, 5.516, -7.633], [-6.193, 3.554, -7.902], [-0.209, 3.565, -7.781], [-4.793, 2.744, -5.626], [-3.197, 5.474, -5.602], [-1.573, 2.754, -5.628], [0.005, 5.529, -5.521], [0.0, 0.002, -5.199], [1.606, 2.784, -5.524], [3.185, 5.52, -5.521], [-6.378, 3.703, -4.881], [3.213, 3.672, -4.935], [-3.185, 3.661, -4.915], [-1.612, 6.428, -4.943], [-1.605, 0.913, -4.88], [0.014, 3.695, -4.887], [1.593, 6.43, -4.878], [-6.377, 3.682, -2.917], [3.188, 3.682, -2.917], [-3.188, 3.682, -2.917], [-1.594, 6.443, -2.917], [-1.594, 0.92, -2.917], [0.0, 3.682, -2.917], [1.594, 6.443, -2.917], [-4.783, 2.761, -2.277], [-3.188, 5.522, -2.277], [-1.594, 2.761, -2.277], [0.0, 5.522, -2.277], [0.0, 0.0, -2.277], [1.594, 2.761, -2.277], [3.188, 5.522, -2.277], [-4.783, 2.761, -0.32], [-3.188, 5.522, -0.32], [-1.594, 2.761, -0.32], [0.0, 5.522, -0.32], [0.0, 0.0, -0.32], [1.594, 2.761, -0.32], [3.188, 5.522, -0.32], [-6.377, 3.682, 0.32], [3.188, 3.682, 0.32], [-3.188, 3.682, 0.32], [-1.594, 6.443, 0.32], [-1.594, 0.92, 0.32], [0.0, 3.682, 0.32], [1.594, 6.443, 0.32], [-6.377, 3.682, 2.277], [3.188, 3.682, 2.277], [-3.188, 3.682, 2.277], [-1.594, 6.443, 2.277], [-1.594, 0.92, 2.277], [0.0, 3.682, 2.277], [1.594, 6.443, 2.277], [-4.783, 2.761, 2.917], [-3.188, 5.522, 2.917], [-1.594, 2.761, 2.917], [0.0, 5.522, 2.917], [0.0, 0.0, 2.917], [1.594, 2.761, 2.917], [3.188, 5.522, 2.917], [-4.788, 2.76, 4.87], [-3.187, 5.526, 4.878], [-1.592, 2.759, 4.871], [0.006, 5.522, 4.87], [0.006, 0.007, 4.872], [1.59, 2.766, 4.871], [3.189, 5.532, 4.87], [-6.374, 3.689, 5.522], [3.178, 3.693, 5.484], [-3.192, 3.67, 5.484], [-1.581, 6.45, 5.484], [-1.592, 0.919, 5.521], [-0.005, 3.684, 5.522], [1.594, 6.445, 5.521], [-3.187, 3.687, 7.432], [-1.595, 6.447, 7.433], [3.189, 3.685, 7.432], [1.595, 6.447, 7.477], [-1.594, 0.922, 7.482], [-0.002, 3.686, 7.482], [-6.375, 3.687, 7.482], [-3.189, 5.526, 7.952], [1.601, 2.773, 8.113], [-1.592, 8.278, 8.111], [-1.605, 2.768, 8.113], [3.181, 5.519, 8.126], [-0.002, 5.535, 8.124], [-4.774, 2.762, 8.125], [-3.182, 5.526, 9.925], [-4.778, 2.796, 10.072], [-0.026, 5.52, 10.072], [-1.578, 8.27, 10.07], [3.213, 5.509, 10.074], [1.608, 2.791, 10.07], [-1.62, 2.763, 10.07], [-6.375, 3.694, 10.722], [-1.589, 0.922, 10.722], [-0.004, 3.688, 10.73], [3.152, 3.706, 10.894], [1.594, 6.447, 10.902], [-1.559, 6.472, 10.881], [-3.186, 3.643, 10.894], [-3.616, 2.29, 12.449], [-3.237, 5.525, 12.432], [2.142, 4.729, 12.434], [-0.219, 6.796, 12.456], [5.178, 5.907, 12.646], [-0.718, 3.586, 12.638], [-6.166, 4.32, 12.649], [3.358, 6.167, 14.194], [-0.037, 1.846, 14.195], [-5.479, 2.62, 14.197], [0.418, 5.025, 14.194], [-1.869, 2.123, 14.202], [1.119, 3.296, 14.202], [-7.33, 2.88, 14.203], [-1.413, 5.272, 14.204], [4.059, 4.464, 14.206], [-4.352, 4.083, 14.205], [2.933, 3.019, 14.218], [1.559, 6.446, 14.22], [-2.101, 6.965, 14.218], [-2.54, 3.829, 14.219], [-0.716, 3.559, 15.926], [-6.184, 4.335, 15.926], [2.239, 4.735, 15.93], [-3.679, 2.368, 15.931], [-3.226, 5.524, 15.934], [5.194, 5.922, 15.925], [-0.265, 6.71, 15.929], [-2.54, 3.811, 17.644], [-0.035, 1.839, 17.641], [0.42, 4.994, 17.644], [-5.501, 2.629, 17.643], [2.925, 3.022, 17.643], [3.382, 6.177, 17.644], [-2.084, 6.968, 17.642], [-1.4, 5.26, 17.645], [1.104, 3.288, 17.642], [1.56, 6.443, 17.64], [-4.362, 4.076, 17.645], [4.065, 4.472, 17.643], [-1.856, 2.104, 17.643], [-7.322, 2.893, 17.642], [-0.718, 3.545, 19.378], [-6.186, 4.338, 19.376], [2.24, 4.731, 19.372], [-3.679, 2.364, 19.375], [-3.224, 5.519, 19.372], [5.204, 5.917, 19.374], [-0.263, 6.703, 19.373], [-2.536, 3.807, 21.107], [-0.033, 1.834, 21.119], [0.422, 4.991, 21.108], [-5.5, 2.624, 21.104], [2.928, 3.017, 21.106], [3.383, 6.171, 21.1], [-2.084, 6.961, 21.101], [-1.4, 5.253, 21.106], [1.106, 3.282, 21.113], [1.56, 6.438, 21.101], [-4.362, 4.073, 21.103], [4.067, 4.465, 21.1], [-1.852, 2.099, 21.115], [-7.32, 2.888, 21.108], [-0.706, 3.549, 22.822], [-6.191, 4.341, 22.817], [2.244, 4.723, 22.796], [-3.677, 2.358, 22.776], [-3.218, 5.51, 22.801], [5.211, 5.902, 22.803], [-0.274, 6.698, 22.798]]}, "structure_relaxed_in_r2scan": {"lattice_angstrom": [[6.377, 5.523, 0.0], [-7.971, 2.761, 0.0], [6.949, 1.522, 39.699]], "species": ["B", "B", "B", "B", "B", "B", "B", "B", "B", "B", "B", "B", "B", "B", "Ga", "Mg", "Mg", "Mg", "Mg", "Mg", "Mg", "N", "N", "N", "N", "N", "Mg", "Ga", "Ga", "Ga", "Ga", "Ga", "N", "Mg", "N", "N", "Ga", "N", "Ga", "N", "N", "N", "N", "Ga", "Ga", "Ga", "N", "Ga", "Ga", "Ga", "Ga", "Ga", "Ga", "Ga", "Ga", "Ga", "N", "N", "N", "N", "N", "N", "N", "Ga", "Ga", "Ga", "Ga", "Ga", "Ga", "Ga", "N", "N", "N", "N", "N", "N", "N", "Ga", "Ga", "Ga", "Ga", "Ga", "Ga", "Ga", "N", "N", "N", "N", "N", "N", "N", "Ga", "Ga", "Ga", "Ga", "Ga", "Ga", "Ga", "N", "N", "N", "N", "N", "N", "N", "Ga", "Ga", "Ga", "Ga", "Ga", "Ga", "Ga", "N", "N", "N", "N", "N", "N", "N", "Ga", "Ga", "Ga", "Ga", "Ga", "Ga", "Ga", "N", "N", "N", "N", "N", "N", "N", "Mg", "Ga", "Ga", "Ga", "Ga", "Ga", "Ga", "N", "N", "N", "N", "N", "N", "N", "Mg", "Mg", "Mg", "Mg", "Mg", "Mg", "Mg", "B", "B", "B", "B", "B", "B", "B", "B", "B", "B", "B", "B", "B", "B", "Mg", "Mg", "Mg", "Mg", "Mg", "Mg", "Mg", "B", "B", "B", "B", "B", "B", "B", "B", "B", "B", "B", "B", "B", "B", "Mg", "Mg", "Mg", "Mg", "Mg", "Mg", "Mg", "B", "B", "B", "B", "B", "B", "B", "B", "B", "B", "B", "B", "B", "B", "Mg", "Mg", "Mg", "Mg", "Mg", "Mg", "Mg"], "cartesian_positions_angstrom": [[-3.554, 4.668, -15.04], [-5.402, 4.934, -15.04], [3.042, 5.296, -15.044], [-3.11, 7.779, -15.025], [-2.433, 6.102, -14.97], [1.873, 3.843, -15.033], [-6.511, 3.489, -15.032], [-0.371, 0.975, -15.001], [-1.059, 2.654, -15.014], [-5.819, 1.795, -14.996], [-2.868, 2.931, -15.02], [-4.018, 1.511, -15.003], [0.079, 4.106, -14.995], [-0.625, 5.831, -14.925], [-4.343, 6.4, -13.553], [-4.644, 3.282, -13.469], [-2.211, 1.14, -13.447], [1.212, 5.613, -13.512], [-1.741, 4.247, -13.415], [0.654, 2.358, -13.323], [-1.175, 7.663, -13.431], [-6.898, 3.295, -11.674], [-0.516, 3.345, -11.639], [-3.738, 3.318, -11.629], [1.184, 6.035, -11.434], [-2.055, 0.635, -11.399], [-3.744, 5.244, -10.98], [-5.295, 2.421, -10.87], [-2.167, 2.53, -10.862], [-0.452, -0.258, -10.735], [-0.399, 5.127, -11.027], [2.817, 4.99, -11.209], [-1.923, 6.046, -10.464], [1.022, 2.352, -10.522], [2.67, 3.461, -10.116], [-5.344, 2.585, -8.918], [-1.965, 6.217, -8.47], [-2.112, 2.714, -8.916], [2.815, 3.544, -8.223], [-0.509, -0.066, -8.817], [-0.343, 5.409, -7.614], [2.873, 5.471, -7.583], [1.23, 2.582, -7.578], [-3.771, 3.397, -7.894], [-2.024, 0.899, -8.3], [1.232, 6.408, -8.007], [-3.499, 5.393, -7.6], [-6.92, 3.312, -7.761], [-0.619, 3.389, -7.657], [-4.7, 2.783, -5.563], [-3.233, 5.501, -5.573], [-1.586, 2.75, -5.524], [-0.082, 5.51, -5.504], [0.111, -0.009, -5.56], [1.547, 2.72, -5.519], [3.152, 5.508, -5.526], [-6.3, 3.694, -4.816], [3.155, 3.67, -4.938], [-3.14, 3.705, -4.826], [-1.647, 6.434, -4.901], [-1.59, 0.875, -4.92], [0.026, 3.698, -4.839], [1.554, 6.433, -4.922], [-6.377, 3.682, -2.917], [3.188, 3.682, -2.917], [-3.188, 3.682, -2.917], [-1.594, 6.443, -2.917], [-1.594, 0.92, -2.917], [0.0, 3.682, -2.917], [1.594, 6.443, -2.917], [-4.783, 2.761, -2.277], [-3.188, 5.522, -2.277], [-1.594, 2.761, -2.277], [0.0, 5.522, -2.277], [0.0, 0.0, -2.277], [1.594, 2.761, -2.277], [3.188, 5.522, -2.277], [-4.783, 2.761, -0.32], [-3.188, 5.522, -0.32], [-1.594, 2.761, -0.32], [0.0, 5.522, -0.32], [0.0, 0.0, -0.32], [1.594, 2.761, -0.32], [3.188, 5.522, -0.32], [-6.377, 3.682, 0.32], [3.188, 3.682, 0.32], [-3.188, 3.682, 0.32], [-1.594, 6.443, 0.32], [-1.594, 0.92, 0.32], [0.0, 3.682, 0.32], [1.594, 6.443, 0.32], [-6.377, 3.682, 2.277], [3.188, 3.682, 2.277], [-3.188, 3.682, 2.277], [-1.594, 6.443, 2.277], [-1.594, 0.92, 2.277], [0.0, 3.682, 2.277], [1.594, 6.443, 2.277], [-4.783, 2.761, 2.917], [-3.188, 5.522, 2.917], [-1.594, 2.761, 2.917], [0.0, 5.522, 2.917], [0.0, 0.0, 2.917], [1.594, 2.761, 2.917], [3.188, 5.522, 2.917], [-4.788, 2.758, 4.872], [-3.189, 5.522, 4.881], [-1.594, 2.756, 4.875], [0.004, 5.519, 4.872], [0.003, 0.003, 4.875], [1.589, 2.762, 4.875], [3.188, 5.528, 4.872], [-6.375, 3.685, 5.52], [3.178, 3.69, 5.484], [-3.192, 3.668, 5.484], [-1.582, 6.447, 5.484], [-1.593, 0.917, 5.52], [-0.005, 3.682, 5.52], [1.594, 6.443, 5.518], [-3.19, 3.682, 7.437], [-1.596, 6.442, 7.438], [3.188, 3.681, 7.438], [1.593, 6.442, 7.478], [-1.594, 0.916, 7.484], [-0.005, 3.682, 7.484], [-6.377, 3.684, 7.484], [-3.19, 5.522, 7.96], [1.599, 2.77, 8.108], [-1.591, 8.273, 8.107], [-1.607, 2.761, 8.108], [3.18, 5.517, 8.12], [-0.002, 5.53, 8.12], [-4.777, 2.757, 8.12], [-3.188, 5.52, 9.935], [-4.784, 2.786, 10.072], [-0.026, 5.511, 10.074], [-1.576, 8.26, 10.07], [3.208, 5.506, 10.074], [1.602, 2.79, 10.069], [-1.629, 2.753, 10.068], [-6.376, 3.695, 10.715], [-1.587, 0.91, 10.716], [-0.016, 3.677, 10.719], [3.149, 3.707, 10.89], [1.591, 6.441, 10.896], [-1.557, 6.462, 10.883], [-3.196, 3.634, 10.889], [-3.626, 2.297, 12.459], [-3.226, 5.52, 12.437], [2.17, 4.727, 12.452], [-0.219, 6.774, 12.466], [5.182, 5.901, 12.638], [-0.708, 3.58, 12.631], [-6.158, 4.315, 12.639], [3.359, 6.173, 14.18], [-0.038, 1.844, 14.179], [-5.489, 2.616, 14.184], [0.421, 5.018, 14.182], [-1.85, 2.109, 14.185], [1.13, 3.282, 14.182], [-7.314, 2.872, 14.184], [-1.392, 5.261, 14.192], [4.074, 4.453, 14.191], [-4.337, 4.068, 14.186], [2.928, 3.02, 14.196], [1.575, 6.434, 14.199], [-2.098, 6.966, 14.197], [-2.542, 3.824, 14.193], [-0.707, 3.549, 15.942], [-6.173, 4.325, 15.942], [2.253, 4.729, 15.937], [-3.672, 2.361, 15.937], [-3.218, 5.52, 15.942], [5.2, 5.916, 15.943], [-0.256, 6.706, 15.938], [-2.554, 3.84, 17.686], [-0.046, 1.872, 17.686], [0.408, 5.029, 17.686], [-5.512, 2.658, 17.683], [2.912, 3.057, 17.685], [3.367, 6.213, 17.686], [-2.099, 7.0, 17.687], [-1.373, 5.219, 17.685], [1.134, 3.245, 17.684], [1.588, 6.404, 17.684], [-4.33, 4.031, 17.684], [4.093, 4.43, 17.686], [-1.831, 2.066, 17.685], [-7.294, 2.854, 17.685], [-0.71, 3.542, 19.436], [-6.177, 4.333, 19.432], [2.25, 4.729, 19.435], [-3.672, 2.362, 19.433], [-3.22, 5.516, 19.433], [5.208, 5.917, 19.434], [-0.258, 6.703, 19.434], [-2.551, 3.844, 21.199], [-0.054, 1.874, 21.213], [0.403, 5.028, 21.194], [-5.52, 2.665, 21.191], [2.905, 3.051, 21.196], [3.364, 6.213, 21.199], [-2.11, 7.002, 21.194], [-1.377, 5.21, 21.193], [1.132, 3.247, 21.205], [1.585, 6.402, 21.19], [-4.342, 4.035, 21.196], [4.096, 4.429, 21.194], [-1.828, 2.067, 21.207], [-7.295, 2.854, 21.203], [-0.703, 3.555, 22.934], [-6.191, 4.339, 22.929], [2.251, 4.73, 22.913], [-3.676, 2.364, 22.895], [-3.217, 5.507, 22.918], [5.219, 5.904, 22.929], [-0.268, 6.694, 22.913]]}}], "notes_on_the_results": {"notes": ["in cell 2 one or more of the contact's atoms have at least four N neighbours, as in their nitride, which the mixed layer's thickness can miss; the barrier is that of this reacted interface", "in 1 of its 2 cells the two crystals have mixed, so the interface isn't abrupt: the barrier there is that of the mixed layer found, and not of the contact's own crystal and face, and the interface energy includes the heat of that reaction, as far as this thin cell and short search let it go", "the search could add or remove atoms at the chemical potentials given, as if from a reservoir, and the interface energy includes what that gained; had the two crystals been their only source, with pure elements left over, the same cells would give 1.44 J/m², or less if those elements reacted in turn"]}, "run_times": ["structure search with the learned potential PET-MAD, 2 runs (93 to 217 atoms): 608 to 802 s each on 16 vCPUs (AMD EPYC).", "r²SCAN relaxation in our DFT code, 2 runs (93 to 217 atoms): 108 to 546 s each on 16 vCPUs (Intel Xeon).", "r²SCAN single point in our DFT code (93 atoms): 386 s on 16 vCPUs (Intel Xeon).", "r²SCAN single point in our DFT code (217 atoms): 695 s on 16 vCPUs (Intel Xeon)."]}